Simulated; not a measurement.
{"formula": "YRuZn", "space_group": "Imma", "property": "plasma frequency and Fermi velocity", "method": {"name": "r²SCAN", "program": "The DFT code and BoltzTraP2 26.3.1", "known_error": "In our tests on 28 metals, its plasma frequencies missed the measured ones by 13% in the median and were mostly too high, most of all in the magnets Fe and FeSn, at 1.7 and 2.6 times the measured."}, "notes": ["BoltzTraP2 interpolated the bands from 749 irreducible k-points. The sums over the Fermi surface are at 300 K, without spin–orbit coupling. The plasma frequency is Drude's, unscreened. All electrons are taken to have one mean free path λ, which isn't calculated. Correlations that make electrons heavier are left out.", "These are the figures of the magnetic order that is given, and can change much with that order.", "The remaining notes are on the crystal's structure and ground state.", "r²SCAN can give a metal moments that are too large, or that the real one lacks, and can choose the wrong order."], "caution": "The crystal's structure or ground state is in some doubt; see the notes after the results.", "structure": {"cell": {"a": 5.246, "b": 5.441, "c": 7.514}, "sites": [["Y", "4e", 0, 0.25, 0.6315], ["Ru", "4a", 0, 0, 0], ["Zn", "4c", 0.25, 0.25, 0.25]], "relaxed_in": "r²SCAN", "starting_structure": "a calculated one from the Alexandria database"}, "values": {"plasma_frequency_eV": 4.29, "rms_fermi_velocity_1e5_m_per_s": 4.59, "resistivity_times_mean_free_path_1e-16_ohm_m2": 12.9, "lowest_plasma_frequency_eV": 4.12, "highest_plasma_frequency_eV": 4.48, "resistivity_times_mean_free_path_along_best_axis_1e-16_ohm_m2": 11.5, "resistivity_times_mean_free_path_along_worst_axis_1e-16_ohm_m2": 14.0, "spin_polarisation_of_current_percent": -18}, "ground_state": {"method": "r²SCAN", "program": "dft", "energy_above_hull_meV_per_atom": 2, "magnetic_order": "ferromagnetic"}, "notes_on_the_results": {"notes": ["The plasma frequency is 4.48 eV along b, 4.27 along c and 4.12 along a, with a root mean square of 4.29.", "The resistivity times λ is 11.5 × 10⁻¹⁶ Ω m² along b, 13.3 along c and 14.0 along a, with a harmonic mean of 12.9.", "The mean plasma frequency is 2.76 eV for the majority spin and 3.29 eV for the minority spin, which add in squares. In these sums the two spins have 0.26 and 0.34 states per eV and atom, with root-mean-square velocities of 4.45 and 4.70 × 10⁵ m/s. With one relaxation time, the current's spin polarisation is 18%, in favour of the minority spin.", "The remaining notes are on the crystal's structure and ground state.", "The ground state leaves out spin–orbit coupling, which is strong on Ru, and can change or remove the moments, and with them the order and any gap."]}, "run_times": {"this_property": ["r²SCAN single point with band energies, 5 runs (6 atoms, 1,008 k-points, spin-polarised): from 15 s (bands at 125 k-points) to 26 s (bands at 749 k-points) on 16 vCPUs (AMD EPYC), summing to 99 s.", "BoltzTraP2, band interpolation and Boltzmann transport, 3 runs (6 atoms, 12 bands): from 7 s (125 irreducible k-points) to 12 s (749 irreducible k-points) on 4 vCPUs (AMD EPYC), summing to 27 s.", "Together these used 28 vCPU-minutes."]}}